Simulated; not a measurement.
{"formula": "BiGaO3", "space_group": "Pcca", "property": "a calculation that gave no result", "of": {"calculation": "a search for hops in a learned potential", "settings": {"ion": "Ga", "by": "interstitial"}}, "method": {"name": "a search for hops in a learned potential, for the crystal as relaxed in r²SCAN", "program": "UPET 0.3.1, and the DFT code"}, "notes": ["The remaining notes are on the crystal's structure and ground state.", "The measured crystal that matches it was made under high pressure, and may be only metastable at normal pressure.", "With spin–orbit coupling a gap in r²SCAN is usually too narrow, so it needn't be nearer the real one than the gap without."], "caution": "The crystal's structure or ground state is in some doubt; see the notes after the results.", "structure": {"cell": {"a": 5.433, "b": 5.14, "c": 9.969}, "sites": [["Bi", "4d", 0.25, 0, 0.1106], ["Ga", "4e", 0.25, 0.5, 0.3573], ["O", "4c", 0, 0.3624, 0.25], ["O", "8f", 0.0973, 0.2311, 0.9479]], "relaxed_in": "r²SCAN", "starting_structure": "a measured one from the Crystallography Open Database"}, "ground_state": {"method": "r²SCAN", "program": "dft", "energy_above_hull_meV_per_atom": 16, "magnetic_order": "none"}, "notes_on_the_results": {"notes": ["No barrier is given for interstitial Ga, since the search in the learned potential failed to reach the saddle of a hop that may decide the barrier, and a second search, in PET-OMat, gave no sound path either. So DFT had no sound path to calculate. The search ran in the learned potential PET-MAD, in a supercell of 80 atoms that repeats every 10.9 Å, with the crystal's lattice held. The interstitial and its saddles were then relaxed again in a cell of 320 atoms (18.0 Å), whose energies are given. The potential has no notion of charge. The interstitial can rest in several forms. Form A is a pair of Ga atoms 3.24 Å apart that share one Ga site (1 atom of Bi has moved 1.4 Å). Form B, which is 0.02 eV higher, is at (0.28, 0.26, 0.13), with 4 O at 1.90 to 2.07 Å and 1 Bi at 2.63 Å (1 atom of Bi has moved 1.3 Å). Form C, which is 1.41 eV lower, is at (0.18, 0.53, 0.09), with 5 O at 1.90 to 1.99 Å and 4 Ga at 2.66 to 3.04 Å. Form D, which is 1.05 eV lower, is a pair of Ga atoms 2.53 Å apart that share one Ga site. Energies are counted from the interstitial's lowest form. The interstitial's lowest hops are one from form C to form D, in which 2 atoms move, but not in step, by 1.36 and 1.36 Å, with its saddle at 0.61 eV (0.88 in the smaller cell); one from form C to form B, of 1.15 Å, at 0.62 eV in the smaller cell; one from form D to form A, of 2.19 Å, at 0.90 eV in the smaller cell; one from form C to form D, in which 2 atoms move together, by 3.33 and 1.37 Å, at 1.26 eV; one from form D to form D, in which 3 atoms move together, by 2.12, 1.36 and 1.36 Å, at 1.32 eV (1.61 in the smaller cell). A saddle that is given only for the smaller cell couldn't be followed into the larger. Of 40 candidate hops, 15 were followed to a saddle. As the potential relaxes them, without DFT, the hops that it followed to a saddle cross the crystal along a at 1.26 eV, which is at best an upper limit. That figure doesn't count as a value. Halfway along, and roughly relaxed by the potential in the smaller cell, 2 hops whose saddles weren't reached lie at 0.30 eV and 0.80 eV. The search broke down there, so that is no result. One of their bands had its highest image at 37.88 eV when given up, which is no result either. The search was then repeated with PET-OMat as the potential. As the potential relaxes them, without DFT, the hops that it followed to a saddle cross the crystal in the ac plane at 2.00 eV, which fails a check and may be far off. That figure doesn't count as a value. Halfway along, and roughly relaxed by the potential in the smaller cell, 3 hops whose saddles weren't reached lie at 0.91 eV, 1.01 eV and 1.07 eV. The search broke down there, so that is no result. 2 of their bands had their highest images at 2.99 eV and 10.43 eV when given up, which is no result either. Every barrier, place, length and energy here, but the perfect crystal's, comes from structures that the learned potential relaxed and DFT didn't. Fixed settings of the search for hops, unless a run says otherwise: BFGS relaxes the defect's forms to 0.015 eV/Å or for 150 steps, whichever comes first. Each hop is first relaxed halfway along, in up to 5 of the roomiest ways past the atoms in between. Only hops that may bear on a barrier, and a few more, get a band, by one of those ways. Another way gets one only if its middle lies below that band's top, so a lower way can be missed. A band starts with 5 to 9 images between its ends, and has springs of 1 eV/Å² and the improved tangent. FIRE moves it to 0.3 eV/Å or for 25 steps, and then, with its top image climbing and looser limits for the others, to 0.04 eV/Å or for 80 steps. A band that passes a resting place is split there. A top image that hasn't settled is then moved on its own, by BFGS. A hop is given up if its ends relax to other places, if over 0.12 eV/Å is left on its top image, or if an atom jumps over 2.2 Å between images. In a larger cell BFGS relaxes each form and saddle to 0.01 eV/Å or for 110 steps, with a saddle kept from moving along its band. Any band still running 120 minutes into the search is stopped, and so is any relaxation at 180 minutes. Within one search, any second potential only recalculates the energies, with no atom moved, and its figures aren't given here.", "The remaining notes are on the crystal's structure and ground state.", "Only estimates put some other structures of this formula higher, so one may still be lower. They rest partly on a stored DFT result in the DFT code's r²SCAN+rVV10, shifted by a fit to the scale of the DFT code's r²SCAN, and partly on a structure that a learned potential relaxed, and DFT didn't.", "Without spin–orbit coupling, a wide gap in r²SCAN of an oxide of Bi is typically within about 10% of the measured edge of absorption."]}, "run_times": {"this_calculation": ["The learned potential PET-MAD, relaxations and nudged elastic bands for an interstitial's hops, then single points of the smaller cell in PET-OMat (81 atoms, at least 15 paths, minima and saddles relaxed again with 321 atoms): 86 min on 16 vCPUs (Intel Xeon).", "The learned potential PET-OMat, relaxations and nudged elastic bands for an interstitial's hops, then single points of the smaller cell in PET-MAD (81 atoms, at least 6 paths, minima and saddles relaxed again with 321 atoms): 2.0 h on 16 vCPUs (Intel Xeon).", "Together these used 55 vCPU-hours."]}}